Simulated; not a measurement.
{"formula": "La2Ag2O2TeSe", "space_group": "P4mm", "property": "lattice thermal conductivity", "of": {"temperature_K": 600}, "method": {"name": "the phonons' Boltzmann equation with three-phonon, four-phonon and isotope scattering, and wave-like tunnelling between branches, on forces from r²SCAN", "program": "The DFT code, phono3py 4.13 and FourPhonon 1.3, with our own scripts for the force constants", "known_error": "In our tests near 300 K, some in PBEsol, crystals that were too anharmonic for this method or had imaginary modes came out at 0.3 to 4 times the measured value."}, "notes": ["Te and Se are ordered here on sites with like surroundings, over which a real sample may mix them at random. The conductivity is the ordered model's. Scattering by disorder is left out, so the disordered alloy's may be several times lower, above all where it mixes unlike masses.", "An element's sites are numbered in the order in which the structure lists them.", "Wavevectors q are in the reciprocal axes of the conventional cell.", "The values leave out spin–orbit coupling.", "The remaining notes are on the crystal's structure and ground state.", "r²SCAN puts Cu's and Ag's filled d levels too high, so such a compound's gap is typically 0.6 to 1.1 eV too narrow, and can close.", "With spin–orbit coupling a gap in r²SCAN is usually too narrow, so it needn't be nearer the real one than the gap without."], "caution": "Some of these results are doubtful; see the notes after them.", "values": {"conductivity_W_per_m_K": null}, "structure": {"cell": {"a": 4.183, "c": 9.701}, "sites": [["Ag", "2c", 0.5, 0, 0], ["La", "1a", 0, 0, 0.3555], ["La", "1b", 0.5, 0.5, 0.5995], ["O", "2c", 0.5, 0, 0.4788], ["Te", "1a", 0, 0, 0.7943], ["Se", "1b", 0.5, 0.5, 0.1888]], "relaxed_in": "r²SCAN", "starting_structure": "a calculated one from the Open Quantum Materials Database"}, "ground_state": {"method": "r²SCAN", "program": "dft", "energy_above_hull_meV_per_atom": 3, "magnetic_order": "none"}, "notes_on_the_results": {"notes": ["The conductivity isn't settled, since at 600 K the calculated widths of its phonons are on average 16.5% of their frequencies, counting none as over 100%, and we trust this perturbation theory only up to 8%. Without four-phonon scattering, whose calculated rates are unsure once they are so high, the mean width would be 10.7%. The fitted force constants give no imaginary phonon.", "The solution itself came to 0.78 W/(m K), as a mean over directions. That and the figures below may be far off, and count as no values. In our tests, crystals that were too anharmonic mostly came out at 0.4 to 0.9 times their measured conductivities, but CuI at 4 times. The force constants were fitted to the forces in 140 randomly displaced supercells, with Born charges found by perturbation theory with r²SCAN.", "By direction, the solution came to 1.00 W/(m K) in the plane of a and b, and 0.34 along c.", "The heat capacity is 1.91 MJ/(m³ K). In displacements as large as classical thermal motion's, the cubic forces are 26% of the harmonic ones. The strongest bonds set that figure, which says little of a loosely held atom. Over all the modes, most of which carry little heat, the phonons' widths are on average 16.5% of their frequencies, and would be 10.7% without four-phonon scattering. Four-phonon collisions make 21% of the scattering of those that carry the heat.", "Half of the heat is carried by phonons below 126 cm⁻¹, and nine tenths below 397, in a spectrum that reaches 510 and whose widest gap runs from 199 to 250. Half is carried by free paths of over 1.3 nm, in modes that hold 6.7% of the heat capacity. Half is carried by phonons that are faster than 2.1 km/s, and half by those that live longer than 0.45 ps. These medians follow whichever modes still carry the heat, so more scattering can raise them. Those figures are of the mean over directions. In the worst one, half of the heat is carried by modes that hold 0.11% of the heat capacity, and the carriers' velocities have a median component that way of 2.0 km/s, and their lifetimes a median of 4.9 ps. In the best, those are 5.0%, 1.8 km/s and 0.43 ps.", "By frequency, in steps of 50 cm⁻¹ from zero, the shares of the heat are 29, 16, 6, 4, 0, 7, 20, 7, 5 and 5%. By branch, counted from the lowest at each wavevector, the first 6 carry 10, 9, 10, 2, 2 and 1%, and the other 18 together 66%.", "These are the 8 modes with the largest shares of the heat on this mesh of 1,575 wavevectors, each with its number of equivalent wavevectors, its frequency, speed and lifetime, and their joint share: branch 3 at q = (1/15, 0, 0), ×4, 23 cm⁻¹, 3.9 km/s, 8.6 ps, 2.7%; branch 3 at q = (0, 0, 1/7), ×2, 17 cm⁻¹, 3.4 km/s, 25 ps, 2.6%; branch 1 at q = (1/15, 0, 1/7), ×8, 14 cm⁻¹, 1.9 km/s, 18 ps, 2.0%; branch 3 at q = (1/15, 0, 1/7), ×8, 28 cm⁻¹, 3.5 km/s, 3.8 ps, 1.6%; branch 21 at q = (1/15, 0, 1/7), ×8, 326 cm⁻¹, 12 km/s, 0.35 ps, 1.2%; branch 1 at q = (1/15, 0, 0), ×4, 11 cm⁻¹, 2.1 km/s, 13 ps, 1.2%; branch 2 at q = (1/15, 0, 1/7), ×8, 16 cm⁻¹, 2.1 km/s, 6.0 ps, 0.9%; branch 21 at q = (1/15, 1/15, 1/7), ×8, 346 cm⁻¹, 9.7 km/s, 0.33 ps, 0.7%. The modes nearest Γ also stand for the longer waves that the mesh misses, so their shares, and those of the lowest frequencies, depend on the mesh. The four-phonon rates are sampled at random, so the lifetime and share of a mode that is scattered mostly that way can be far off.", "It would be 25% higher without four-phonon scattering, the same with one isotope of each element, and 2% lower by relaxation times, which treat every collision as resisting the flow. Tunnelling between modes gives 26% of it, or 0.20 W/(m K), which is left out of the shares of the heat above. Our own correction for the longest sound waves, which phono3py's mesh samples poorly, gives 4% of the conductivity. In grains of 100 nm, whose walls scatter every phonon, it is 0.74 W/(m K), or 95% as much. That includes 0.20 W/(m K) of tunnelling, which was calculated again with the walls' scattering added to the modes' widths. Of the heat in those grains, tunnelling aside, half is carried below 165 cm⁻¹ and nine tenths below 402, and the lowest three branches carry 26%. With tunnelling, the conductivity within such a grain is 0.97 W/(m K) along a, 0.97 along b and 0.30 along c. Tunnelling isn't calculated again for the mean values without four-phonon scattering and with one isotope of each element, but is held at 0.20 W/(m K).", "By the fitted force constants, the lowest optical mode at Γ is 44 cm⁻¹, moving the atoms mostly perpendicular to c, with 63% of its kinetic energy on Ag and 33% on La (17% on La1 and 16% on La2); and the lowest mode of the waves that double the cell, at Z, is 30 cm⁻¹, moving the atoms mostly perpendicular to c, with 42% of its kinetic energy on Ag, 36% on La (20% on La2 and 16% on La1) and 19% on Te. Under 40 cm⁻¹ the fit can be off by tens of cm⁻¹, and can hide a weak instability. A mode can be low because its atoms are heavy, so these shares needn't show which atom is held most loosely.", "At 600 K its phonons are strongly damped. Heat then also shifts their frequencies, which is left out, and can change the value by a third or more.", "A separate calculation of its harmonic spectrum, by frozen waves, found no imaginary mode at its own wavevectors."]}, "run_times": {"this_property": ["Drawing of randomly displaced supercells: 2 s on 4 vCPUs (Intel Xeon).", "r²SCAN single point, 68 runs: from 9 s (40 atoms, 8 k-points) to 30 s (40 atoms, 3×3×3 k-mesh) on 16 vCPUs, summing to 15 min.", "r²SCAN single point, 76 runs: from 18 s (24 atoms, 12 k-points) to 43 s (32 atoms, 12 k-points) on 4 vCPUs (AMD EPYC), summing to 33 min.", "r²SCAN DFPT permittivity and Born charges with their ground state (8 atoms, 100 k-points, further k-points of its own for the field's response): 84 s on 4 vCPUs (AMD EPYC).", "phono3py and FourPhonon, phonon Boltzmann transport with three-phonon scattering and randomly sampled four-phonon processes, after a fit of force constants to given forces (8 atoms, 1,575 three-phonon q-points): 3.3 min on 16 vCPUs (AMD EPYC).", "Together these used 7.3 vCPU-hours."]}}